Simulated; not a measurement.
{"formula": "C8H6Br2CdN4", "space_group": "Cmcm", "property": "surface energy and band edges", "of": {"face": "(0 0 1)", "termination": "Br, with CdC8N4H6 at 1.89 Å beneath it as cut"}, "method": {"name": "r²SCAN+rVV10 on a slab, with HSE06 for the band edges that are marked so", "program": "dft", "known_error": "In our tests on ten faces, ionisation energies were on average 0.4 eV off in HSE06 and 0.8 in r²SCAN, and up to 1.1 and 1.7 too low (MgO), and seven faces' affinities 0.3 and 0.4 eV off on average, and up to 0.9 and 1.2; the surface energy is untested."}, "notes": ["The band edges are the crystal's own, and leave out the face's states in the gap.", "Layers, chains or molecules can stay where the learned potential left them, with forces under the limit, so the outer atoms' moves are unsure.", "The cut parts a slightly buckled plane of atoms, and a face that ends in the whole plane can have very different values.", "The cut breaks 2.9 Cd–Br (2.73 Å) bonds per nm², for the two new faces together.", "The slab is bare and stoichiometric. A learned potential (PET-OMat) chose its cut and starting positions, from which r²SCAN+rVV10 relaxed it, with its middle held. A reconstruction may have been missed.", "The remaining notes are on the crystal's structure and ground state.", "The gap in r²SCAN+rVV10 is typically 20 to 30% too narrow, by our tests."], "values": {"surface_energy_J_per_m2": 0.24, "ionisation_energy_eV": 7.37, "electron_affinity_eV": 5.37, "ionisation_energy_hse06_eV": 7.81, "electron_affinity_hse06_eV": 5.02, "gap_at_face_eV": 1.65, "filled_surface_states_above_valence_top_eV": 0.35, "tensile_surface_stress_averaged_over_directions_N_per_m": 0.1, "outer_atoms_move_out_from_slab_middle_A": {"Br": 0.11}}, "structure": {"cell": {"a": 11.702, "b": 11.861, "c": 7.804}, "sites": [["Cd", "4c", 0, 0.0101, 0.25], ["C", "8g", 0.0629, 0.4904, 0.25], ["C", "8g", 0.1264, 0.3916, 0.25], ["C", "8g", 0.1266, 0.5909, 0.25], ["C", "8g", 0.2446, 0.4008, 0.25], ["N", "8g", 0.2017, 0.9996, 0.25], ["N", "8g", 0.2398, 0.5955, 0.25], ["H", "8g", 0.0855, 0.6727, 0.25], ["H", "8g", 0.0886, 0.3084, 0.25], ["H", "8g", 0.2014, 0.8269, 0.25], ["Br", "8f", 0, 0.1651, 0.5079]], "relaxed_in": "r²SCAN+rVV10", "starting_structure": "a measured one from the Crystallography Open Database", "slab": {"atoms": 126, "thickness_A": 23.4, "surface_cell": {"a": 8.33, "b": 8.33, "gamma": 90.8}}}, "ground_state": {"method": "r²SCAN+rVV10", "program": "dft", "energy_above_hull_meV_per_atom": 310, "magnetic_order": "none"}, "notes_on_the_results": {"notes": ["Another cut of this face gives 0.23 J/m²."]}, "run_times": {"this_property": ["The learned potential PET-OMat, first guess at the structure, which DFT may not use (42 atoms): 12 s on 4 vCPUs (Intel Xeon).", "The learned potential PET-OMat, screening and relaxations of candidate slabs, 4 runs: from 3.9 min (at most 128 atoms, 1 face) to 17 min (at most 128 atoms, 10 faces) on 16 vCPUs, summing to 37 min.", "r²SCAN+rVV10 relaxation in a fixed cell, 8 runs (cell with vacuum): from 35 s (84 atoms, 6 k-points, 8 steps) to 6.6 min (252 atoms, 4 k-points, 14 steps) on 16 vCPUs, summing to 14 min.", "r²SCAN+rVV10 single point, 16 runs: from 7 s (84 atoms, 4 k-points, cell with vacuum) to 1.9 min (252 atoms, 4 k-points, cell with vacuum) on 16 vCPUs, summing to 7.3 min.", "r²SCAN+rVV10 single point with band energies, 5 runs: from 7 s (42 atoms, 3×3×3 k-mesh, bands at 1 k-point) to 3.3 min (252 atoms, 4 k-points, bands at 12 k-points, cell with vacuum) on 16 vCPUs (Intel Xeon), summing to 7.1 min.", "HSE06 single point with band energies (42 atoms, 3×3×3 k-mesh, bands at 1 k-point): 35 s on 16 vCPUs (AMD EPYC).", "HSE06 single point, 4 runs (cell with vacuum): from 37 s to 2.0 min (both of those: 84 atoms, 4 k-points) on 16 vCPUs, summing to 6.1 min.", "Together these used 19 vCPU-hours.", "These runs were for 4 cuts of its faces together."]}}